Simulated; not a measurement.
{"step": "CF2C(O)CHC(CF3)O* → CF2C(O)CHC(CF2)O* + F*", "face": "Cu(111)", "about": "Part of a network of reactions for the thermal atomic layer deposition of Cu on itself. The slab was cut from the crystal at rev-vdW-DF2's lattice (a = 3.608 Å), and is 6.2 Å thick, with its lowest 50% of atoms held. In rev-vdW-DF2's tests of this slab with Cl, CO and an adatom, a finer k-mesh than the energies' moved an energy of adsorption by up to 0.02 eV (1.4%), a wider cell (where the site was the same) by 0.03 eV (2.2%), and more held layers by 0.04 eV (3.0%), where the percentages are of those energies' mean size.", "method": "Plane-wave PAW DFT in our DFT code. rev-vdW-DF2 made the structures and vibrations, from starts that learned potentials proposed, and r²SCAN+rVV10, optB88-vdW and RPBE are single points on those structures. optB88-vdW is close kin to rev-vdW-DF2, so their agreement shows little, and RPBE has no dispersion, so it binds large fragments too weakly. A star marks what is adsorbed. Each fragment is alone in its cell on a clean face, where a film that grows is crowded and rough. Energies are electronic, with no zero-point energy unless they say so. The slab is Cu100, with its lowest 50 atoms held, in a cell of 1.41 nm² by 25 Å, with a dipole correction. Its k-mesh is 2×2 shifted for structures and 3×3 shifted for energies, which are extrapolated from a Gaussian smearing of 0.2 eV. Each energy had a search for lower electronic states. rev-vdW-DF2's also tested for a magnet, and the other methods have spin only where it found one. Wavenumbers are with the slab held still, so by the reduced mass the stretch of a bond to one of its atoms is too low, by up to about half where that atom is much the lighter. Reactants and products are each at their lowest found, and apart, from runs that aren't among those timed here. Atoms count as bonded within 1.22 times the sum of their covalent radii plus 0.1 Å, and hollows of different stacking aren't told apart.", "search": "The learned potential PET-MAD began 18 scans and 40 guesses with the bonds half made, and refined the lowest, which it also tried at 24 other places. Another learned potential climbed from 32 copies of the lowest tops. DFT tried 3 of the lowest paths, and a lower one may exist. Moves between sites and conformers are taken to be faster than the step. One calculator jumped between all these structures, which is the likely cause of any warning on its trajectory's energy.", "known_errors": ["Against 15 barriers of small molecules on Ru, Rh, Ir and NiAl, derived from measurements (three are those of functionals that match molecular beams, one of them RPBE), the mean absolute error was 0.41 eV (46% of the mean size) in rev-vdW-DF2, 0.50 (55%) in r²SCAN+rVV10, 0.35 (39%) in optB88-vdW and 0.16 (18%) in RPBE. On average rev-vdW-DF2 put the 7 from the gas 0.56 eV (77%) too low, the 5 splittings on the surface 0.29 eV (31%) too low and the 3 recombinations 0.28 eV (22%) too high. In rev-vdW-DF2, 29 differences between them of over 0.2 eV (0.87 on average) were 58% off, and 86% had the right sign. So rev-vdW-DF2 missed our pass mark (0.2 eV and 25%, with differences under 50% off and 85% right in sign). RPBE met it. Trends between faces are barely tested. No measured case had a halogen, a precursor or a large ligand, or was on Mo or a silicide.", "A random 162 steps were searched again on PET-MAD alone, about three times as hard and from another seed. In rev-vdW-DF2 its top was over 0.1 eV lower (about 14% of a typical barrier) in 24, and that much higher in 11. Only 10 of the lower ones were converged saddles that lead to the products, and those were at most 0.5 eV lower.", "As a test of the program alone, VASP made r²SCAN+rVV10 single points on the same structures for 1099 steps of smaller fragments without spin. Its barriers differed from our DFT code's by a mean 0.004 eV (0.6% of their mean size), and by at most 0.03."], "outcome": "The top is a saddle that was converged on DFT's forces, with a negative curvature along its mode. DFT relaxations from its two sides gave the structures before and after it. Those could stop at 0.05 eV/Å, so either may be a shelf and no true minimum.", "top_above_the_reactants_eV": {"rev-vdW-DF2": 0.85, "r²SCAN+rVV10": 0.84, "optB88-vdW": 0.81, "RPBE": 1.07, "range": "0.26 eV, 29% of their mean size (0.04 eV without RPBE)"}, "reaction_energy_eV": {"rev-vdW-DF2": 0.28, "r²SCAN+rVV10": -0.02, "optB88-vdW": 0.25, "RPBE": 0.7, "range": "0.72 eV, 230% of their mean size (0.30 eV without RPBE)", "signs": "too near zero to tell"}, "rates": {"about": "By transition-state theory, at kT/h over the highest in free energy of the top and the two sides, with no tunnelling, diffusion or count of equivalent paths. Where two fragments meet, a constant is per site, and is to be multiplied by both coverages. The adsorbate's atoms vibrate harmonically on a rigid slab, with imaginary modes and those under 50 cm⁻¹ raised to that, which understates the entropy of what is loosely bound.", "°C": [200, 300, 400], "forward": {"rev-vdW-DF2_zero_point_change_to_the_top_eV": -0.07, "rev-vdW-DF2_prefactor_over_the_top_at_300_°C_per_s": "5.5e+12", "log10_rate_constant_per_s": {"rev-vdW-DF2": [4.4, 5.9, 7.0], "r²SCAN+rVV10": [4.4, 5.9, 7.0], "optB88-vdW": [4.8, 6.2, 7.3], "RPBE": [1.9, 3.9, 5.3], "range": [2.9, 2.3, 2.0], "range_without_RPBE": [0.4, 0.3, 0.3]}}, "backward": {"rev-vdW-DF2_zero_point_change_to_the_top_eV": 0.01, "rev-vdW-DF2_prefactor_over_the_top_at_300_°C_per_s": "1.3e+13", "log10_rate_constant_per_s": {"rev-vdW-DF2": [6.9, 8.0, 8.8], "r²SCAN+rVV10": [3.8, 5.4, 6.6], "optB88-vdW": [7.0, 8.1, 8.8], "RPBE": [9.0, 9.7, 10.2], "range": [5.2, 4.3, 3.6], "range_without_RPBE": [3.2, 2.7, 2.2]}}}, "in_rev-vdW-DF2": {"apart": {"CF2C(O)CHC(CF3)O*": "O to 1 Cu (×2); C to 1 Cu (×2)", "F*": "F to 3 Cu", "CF2C(O)CHC(CF2)O*": "O to 1 Cu (×2); C to 1 Cu (×3)"}, "along_the_path": {"before": {"eV_against_the_top_on_the_structures_mesh": -0.83, "parting_C7–F9_Å": 1.37, "bonded": "O to 1 Cu (×2); C to 1 Cu (×2)"}, "top": {"eV_against_the_top_on_the_structures_mesh": 0.0, "parting_C7–F9_Å": 1.96, "bonded": "O to 1 Cu (×2); C to 1 Cu (×2); F to 1 Cu"}, "after": {"eV_against_the_top_on_the_structures_mesh": -0.28, "parting_C7–F9_Å": 2.95, "bonded": "O to 1 Cu; C to 1 Cu (×2); O to 2 Cu; F to 2 Cu"}}, "at_the_top": {"bonds_to_the_slab_Å": {"O1–Cu(s)": [2.0], "C3–Cu(s)": [2.27], "O6–Cu(s)": [1.99], "F9–Cu(s)": [2.1], "C11–Cu(s)": [2.02]}, "own_bonds_Å": {"O1–C2": 1.28, "C2–C3": 1.44, "C3–C5": 1.43, "C5–O6": 1.29, "C5–C7": 1.44, "C7–F8": 1.3, "C7–F10": 1.31, "C2–C11": 1.51, "C11–F12": 1.37, "C11–F13": 1.38}, "bader_charge_e": -1.45, "bader_charges_e": {"O1": -1.1, "C2": 0.79, "C3": -0.13, "C5": 0.82, "O6": -1.08, "C7": 1.41, "F8": -0.62, "F9": -0.65, "F10": -0.62, "C11": 0.94, "F12": -0.64, "F13": -0.64}, "work_function_eV": {"clean": 5.04, "with_it": 5.12}, "d_band_centre_of_the_bonded_atoms_when_clean_eV": -2.45, "largest_move_of_a_slab_atom_Å": 0.12, "wavenumbers_cm-1": "336i 35 48 57 61 106 125 161 173 175 187 214 232 249 267 289 324 375 435 465 510 520 566 634 661 691 788 822 895 1010 1016 1088 1143 1302 1325 1377 1392 1440 3091", "structure_Å": "O1 0.00 0.00 2.02; C2 1.07 -0.68 2.16; C3 1.12 -2.11 2.34; H4 2.05 -2.51 2.75; C5 -0.07 -2.88 2.54; O6 -1.22 -2.67 2.00; C7 0.07 -4.12 3.27; F8 -0.99 -4.79 3.64; F9 0.56 -5.25 1.75; F10 1.10 -4.37 4.03; C11 2.38 0.06 2.08; F12 2.29 1.29 2.67; F13 3.41 -0.60 2.72; Cu(s) -0.12 0.15 0.03; Cu(s) 1.32 -2.17 0.08; Cu(s) -1.37 -2.13 0.09; Cu(s) -0.05 -4.38 -0.05; Cu(s) 2.60 0.11 0.07"}}, "notes": ["Whatever has over nine atoms other than H is in a wider cell than the rest. Each energy is taken against its own cell's clean slab."], "run_times": ["a search for a fragment's poses with the learned potential PET-MAD (113 atoms): 1,185 s on 16 vCPUs (Intel Xeon).", "a search for a step's saddles with the learned potential PET-MAD (113 atoms): 1,462 s on 16 vCPUs (AMD EPYC).", "rev-vdW-DF2 search for a saddle and its ends in our DFT code, with the learned potential PET-MAD choosing the steps (113 atoms): 1,970 s on 16 vCPUs (AMD EPYC).", "rev-vdW-DF2 relaxation of a slab in our DFT code (100 atoms): 52 s on 16 vCPUs (AMD EPYC).", "rev-vdW-DF2 single point on a slab in our DFT code, with a search for lower electronic states, 3 runs (100 to 113 atoms): 39 to 812 s each on 16 vCPUs (AMD EPYC, Intel Xeon).", "r²SCAN+rVV10 single point on a slab in our DFT code, with a search for lower electronic states, 2 runs (100 to 113 atoms): 264 to 408 s each on 16 vCPUs (AMD EPYC).", "optB88-vdW single point on a slab in our DFT code, with a search for lower electronic states, 2 runs (100 to 113 atoms): 178 to 194 s each on 16 vCPUs (Intel Xeon).", "RPBE single point on a slab in our DFT code, with a search for lower electronic states, 2 runs (100 to 113 atoms): 108 to 118 s each on 16 vCPUs (AMD EPYC, Intel Xeon).", "searches for saddles and their ends with a learned potential, and not DFT (113 atoms): 21 s on one shared H100.", "rev-vdW-DF2 force constants of an adsorbate by finite differences in our DFT code, 3 runs (113 atoms): 930 to 3,329 s each on 16 vCPUs (AMD EPYC, Intel Xeon)."]}